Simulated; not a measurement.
{"formula": "Zr4Al3C6", "space_group": "P6_3/mmc", "property": "optical response and colour of a metal", "method": {"name": "r²SCAN", "program": "dft", "known_error": "In our tests on 21 metals, its reflectance near 633 nm missed the measured one by 4 percentage points in the median, but by 19 to 28 in copper, TiN and AuAl₂, and in an earlier test by 38 in VN."}, "notes": ["The spectrum is that of independent particles, without local fields or spin–orbit coupling. The free electrons' damping isn't calculated, but taken as 0.1 eV. The transitions between bands are smeared by 0.1 eV, and their lifetimes, which would smooth peaks and dips, are left out.", "A reflectance is a flat surface's at normal incidence, and the colour is that of its mirror reflection in daylight. They and ε are means over polarisations. The film is free-standing and has that mean ε, and the sunlight is AM1.5G. The sphere is far smaller than the wavelength, and a value for a range is a mean over photon energy. The dip is the lowest clear local minimum from 390 to 750 nm, and its place is only rough.", "The lowest plasmon is taken as the first energy at which ε₁ rises through zero with an ε₂ under 2, or under 5 if that zero is sharp. The strongest peak of energy loss can lie far higher."], "structure": {"cell": {"a": 3.348, "c": 33.048}, "sites": [["Zr", "4e", 0, 0, 0.1206], ["Zr", "4f", "1/3", "2/3", 0.0401], ["Al", "2c", "1/3", "2/3", 0.25], ["Al", "4f", "1/3", "2/3", 0.6893], ["C", "2a", 0, 0, 0], ["C", "2d", "1/3", "2/3", 0.75], ["C", "4f", "1/3", "2/3", 0.1684], ["C", "4f", "1/3", "2/3", 0.5832]], "relaxed_in": "r²SCAN", "starting_structure": "a calculated one from the Materials Project"}, "values": {"unscreened_plasma_energy_of_free_electrons_eV": 3.17, "least_unscreened_plasma_energy_over_polarisations_eV": 0.42, "polarisation_of_plasmon_and_onset": "across c", "lowest_plasmon_eV": 0.87, "interband_onset_eV": 0.88, "width_of_clear_window_above_plasmon_eV": 0.01, "reflectance_percent": {"450 nm": 38, "550 nm": 41, "633 nm": 33, "650 nm": 31}, "permittivity_at_633_nm": {"ε1": 11, "ε2": 6.2}, "dip_in_reflectance": {"wavelength_nm": 730, "reflectance_percent": 25}, "interband_ε2": {"0.5 eV": 0.0, "0.75 eV": 0.15, "1 eV": 15, "1.25 eV": 18, "1.5 eV": 10, "2 eV": 6.5, "3 eV": 7.5, "5 eV": 9.0}, "colour_CIELAB": {"L*": 69, "a*": -6, "b*": 2, "C*": 6}, "sunlight_absorbed_by_an_opaque_piece_percent": 59, "daylight_through_a_10_nm_film_percent": 36, "width_of_hyperbolic_range_eV": 0.53, "absorption_of_a_small_sphere_in_water_um2_per_um3": {"400 to 700 nm": 12, "700 to 1350 nm": 7.5}, "mean_interband_ε2_from_800_to_2500_nm": 9.7}, "ground_state": {"method": "r²SCAN", "program": "dft", "energy_above_hull_meV_per_atom": 0, "magnetic_order": "none"}, "notes_on_the_results": {"notes": ["The free electrons' plasma energy is 3.17 eV (3.9 across c and 0.4 along c). The plasmon is given for light polarised across c, where the crystal conducts best. With the transitions between bands, the lowest plasmon lies at 0.87 eV, where that polarisation's ε₁ rises through zero and ε₂, with the free electrons' part, is 3.1. With such a loss a zero counts only if its width is under a fifth of its energy, and this one's width is 0.09 eV, which depends on the assumed damping. By axis, the lowest plasmons are: 0.87 eV across c and none under 8 eV (a zero at 1.55 eV is too damped) along c.", "Up to 8 eV, the mean ε₂ of the transitions between bands has local peaks of 20 at 1.2 eV, 13 at 2.3 eV and 11 at 7.0 eV. For light polarised across c, the ε₂ of the transitions between bands first reaches 1 at 0.88 eV. It stays under 1 from the plasmon up to 0.88 eV, which is a clear window of 0.01 eV, less than the transitions are smeared by.", "At 633 nm, depending on the polarisation, it reflects 31% across c and 38% along c, a contrast of 7 points.", "Between 0.5 and 5 eV, a small sphere of it in water absorbs with its most prominent peak at 0.82 eV, where its cross-section for each volume is 20 μm² per μm³ and ε is −3.6 + 2.9i for the polarisation that absorbs most. By 5 eV that cross-section has risen further, to 33. The sphere's plasmon needs ε₁ near −3.5 and a small ε₂.", "From 0.3 eV, the lowest energy that is looked at, to 0.83 eV the crystal is hyperbolic: ε₁ is negative for one polarisation and positive for another, and in both larger in size than ε₂. The loss matters least at 0.55 eV, where ε is −32 + 8.7i across c and 27 + 0.10i along c. Its upper end is set by the negative ε₁, and just beyond it ε is −2.2 + 2.9i across c."]}, "run_times": {"this_property": ["r²SCAN single point with independent-particle optics (26 atoms, 338 k-points, 142 empty bands): 14 min on 16 vCPUs (AMD EPYC)."]}}